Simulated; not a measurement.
{"formula": "Ca3Y3N5", "space_group": "P-1", "property": "orbital make-up of the electronic states", "method": {"name": "r²SCAN, with Löwdin's projections of the states", "program": "our DFT code", "known_error": "In our tests on 61 crystals, our DFT code and VASP agreed within 0.05 eV on a centre and 1 point on a share nine times in ten, but another choice of orbitals often changes a share by 10 to 60% of itself, and typically moves a centre by 0.1 eV, or by 0.3 for an early metal's d and 0.7 for a metal's p."}, "notes": ["Our DFT code projects the states on free atoms' orbitals, made orthogonal by Löwdin's method, and our own script averages over energy, so counts and shares are approximate.", "A shell's centre is the mean energy of the middle 80% of its filled states, over all its element's atoms, and its marks are the means around their 10% and 90% points. Its count includes its share of the bonds, so a formally empty shell has one too.", "What a shell has below the lowest energy that is counted, as in the 2s bands of N, O and F, is left out, so its count can be short.", "Energies are from the valence-band top, and states are counted down to −12 eV. A shell may have gaps between its marks, so its centre is a mean and needn't be a level. Weight in a distant band can pull a mark far out, and the centre too.", "The shares of the highest filled and the lowest empty state are means over any states that are degenerate with them. Those within 0.3 eV can differ, since a flatter band nearby can outweigh that state.", "The empty d shell of Ca is projected on for the shares, and not for the counts.", "The d shells of Ca and Y are wide enough to take in part of the neighbours' states, so their weight in the filled states can be too high."], "caution": "Some of these results are doubtful; see the notes after them.", "values": {"filled_shells": {"Y 4d": {"electrons_per_atom": 1.6, "centre_eV": -1.53, "lower_mark_eV": -5.4, "upper_mark_eV": -0.6}, "N 2p": {"electrons_per_atom": 4.4, "centre_eV": -1.14, "lower_mark_eV": -2.2, "upper_mark_eV": -0.4}}, "shares_within_0.3_eV_of_the_valence_band_top_percent": {"N 2p": 82, "Ca 3d": 9, "Y 4d": 6, "the rest": 4}, "shares_within_0.3_eV_of_the_conduction_band_bottom_percent": {"Y 4d": 25, "N 2p": 20, "Ca 3d": 13, "the rest": 43}, "shares_of_the_highest_filled_state_percent": {"N 2p": 82, "Ca 3d": 8, "Y 4d": 7, "the rest": 2}, "shares_of_the_lowest_empty_state_percent": {"Y 4d": 22, "Ca 3d": 13, "N 2p": 11, "the rest": 53}}, "structure": {"cell": {"a": 6.107, "b": 7.033, "c": 9.35, "alpha": 79.06, "beta": 79.04, "gamma": 72.45}, "sites": [["Ca", "2i", 0.1988, 0.4125, 0.1056], ["Ca", "2i", 0.2309, 0.2428, 0.7426], ["Ca", "2i", 0.2626, 0.0806, 0.4099], ["Y", "2i", 0.2353, 0.7874, 0.7425], ["Y", "2i", 0.2364, 0.5879, 0.4445], ["Y", "2i", 0.2411, 0.9472, 0.0734], ["N", "2i", 0.019, 0.7559, 0.9897], ["N", "2i", 0.0218, 0.5829, 0.6634], ["N", "2i", 0.0232, 0.9109, 0.3161], ["N", "2i", 0.4875, 0.7326, 0.517], ["N", "2i", 0.4941, 0.9042, 0.8485]], "relaxed_in": "r²SCAN", "starting_structure": "a calculated one from the Alexandria database"}, "ground_state": {"method": "r²SCAN", "program": "our DFT code", "energy_above_hull_meV_per_atom": 91, "magnetic_order": "none"}, "notes_on_the_results": {"notes": ["The rest of the states lies in shells that aren't named, such as most elements' outer s, or in no orbital, as between the atoms. At the conduction-band bottom it is so large that the named shells are a poor description. Most metals' empty p shells aren't projected on, so their neighbours' counts and shares take in part of that weight.", "The remaining notes are on the crystal's structure and ground state.", "In r²SCAN, a gap as narrow as this crystal's is often half the real one, or less."]}, "run_times": {"this_property": ["Our DFT code, r²SCAN single point with density of states, 2 runs (22 atoms, 100 k-points, 540-point k-mesh for the density of states): 77 to 87 s each on 16 vCPUs (AMD EPYC).", "Of these, the runs added for the analysis of the shells (methods run: r²SCAN) used 23 vCPU-minutes.", "Of these, the runs added for the analysis of the band edges (methods run: r²SCAN) used 21 vCPU-minutes.", "A calculation may also rest on runs that weren't added for it."]}}